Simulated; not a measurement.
{"formula": "Ni2TiSn", "space_group": "Fm-3m", "property": "relaxed structure and ground state", "method": {"name": "PBEsol", "program": "VASP 6.6.1", "in_general": "The crystal is relaxed with density functional theory in VASP, a plane-wave PAW code, using PBEsol, a GGA functional, with spin. DFT starts from a learned potential's guess (PET-MAD or PET-OMat) where that lies near the starting structure, and from the starting structure too where the guess goes far. A few collinear magnetic orders are tried wherever a moment survives, and the relaxation keeps the starting symmetry unless such an order lowers it. All this is at 0 K, for perfectly ordered crystals, without zero-point energy, spin–orbit coupling, a Hubbard U or long-range dispersion forces. VASP gives the energies, forces and stresses, and our own optimiser moves the atoms and the cell, with the stress corrected for the finite cutoff."}, "values": {"volume_Å3_per_atom": 13.77, "density_g_per_cm3": 8.56, "formation_energy_eV_per_atom": -0.478, "band_gap_eV": 0.0, "magnetic_order": "none"}, "structure": {"cell": {"a": 6.04}, "sites": [["Ni", "8c", 0.25, 0.25, 0.25], ["Ti", "4a", 0, 0, 0], ["Sn", "4b", 0.5, 0.5, 0.5]], "relaxed_in": "PBEsol", "starting_structure": "a measured one from the Crystallography Open Database", "before_relaxation": {"space_group": "Fm-3m", "cell": {"a": 6.089}, "sites": [["Ni", "8c", 0.25, 0.25, 0.25], ["Ti", "4a", 0, 0, 0], ["Sn", "4b", 0.5, 0.5, 0.5]]}}, "measured": ["Measured at an unlisted temperature: a = 6.089 Å (Jeitschko, Metallurgical Transactions 1, 3159, 1970; COD 1538588). The relaxed volume is 2.4% smaller."], "notes_on_the_results": {"notes": ["Relaxed Ni₂TiSn: space group Fm-3m, 4 atoms in the primitive cell, 13.77 Å³ per atom, 8.56 g/cm³", "Neighbours: Ni has 4 Sn at 2.62 Å, 4 Ti at 2.62 Å and 6 Ni at 3.02 Å. Ti has 8 Ni at 2.62 Å and 6 Sn at 3.02 Å. Sn has 8 Ni at 2.62 Å and 6 Ti at 3.02 Å.", "Formation energy: −0.478 eV per atom, from ferromagnetic fcc Ni (space group Fm-3m), ω-Ti (space group P6/mmm; PBEsol puts this form 14 meV per atom lower than hcp Ti) and white Sn (space group I4_1/amd; PBEsol puts this form 30 meV per atom lower than grey Sn).", "Magnetism: no moments. No lower state came from starting with parallel spins.", "Band gap (PBEsol): none, so it is a metal. The density of states at the Fermi level, averaged over about 0.1 eV, is 0.62 per eV per atom."]}, "run_times": {"this_calculation": ["VASP, PBEsol single point, 3 runs (4 atoms, light settings): from 10 s (432 k-points) to 25 s (432 k-points, spin-polarised) on 16 vCPUs, summing to 59 s.", "The learned potential PET-OMat, finite-difference Hessian to precondition DFT's relaxation, 2 runs (4 atoms): 7 s each on 4 vCPUs (Intel Xeon).", "VASP, PBEsol relaxation, 2 runs (4 atoms): 42 s (7×7×7 k-mesh, 4 steps) and 81 s (2,000 k-points, 3 steps) on 16 vCPUs (AMD EPYC).", "VASP, PBEsol single point with band energies (4 atoms, 9×9×9 k-mesh, bands at 72 k-points): 30 s on 16 vCPUs (AMD EPYC).", "Together these used 57 vCPU-minutes."]}}